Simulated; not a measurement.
{"subject": "SnO₂ with F on 3.12% of the O sites (1.7×10²¹ cm⁻³)", "series": ["Dopants on 3.12% of the O sites of SnO₂ (1.7×10²¹ cm⁻³)", "F on O in SnO₂"], "host": {"name": "SnO₂", "space_group": "P4_2/mnm", "conventional_vectors_ang": {"a": [4.759, 0.0, 0.0], "b": [0.0, 4.759, 0.0], "c": [0.0, 0.0, 3.201]}, "about": "Its lattice was relaxed beforehand in our DFT code, with r²SCAN.", "conduction_edge_at": "Γ", "valence_edge_at": "Γ"}, "cell": {"about": "One neutral dopant in a periodic cell with the undoped lattice, so the dopants form an ordered array, all of them substitutional, with no pairs, clusters or compensating defects. It doesn't show whether so much can be dissolved, or how much of it would be active in a real sample. In particular, one neutral dopant can't form a negative DX centre by taking another's electron.", "formula": "Sn16O31F", "nearest_dopants_apart_ang": 9.3, "vectors_ang": [[4.759, 4.759, 6.402], [-4.759, 4.759, -6.402], [-4.759, -4.759, 6.402]]}, "structure": {"method": "r²SCAN in VASP 6.6.1 (our patched build), on a k-mesh of 3×3×3, through Γ, with our own optimiser. PBEsol first relaxed 6 starts with no symmetry in a cell of 72 atoms: the dopant on its site, with its neighbours moved out or in, with a bond broken in either of two ways, and shaken. r²SCAN then relaxed the lowest few there, each with the symmetry that it nearly had, and the best once more with no symmetry and a bond stretched. The lowest, and up to three others that might be lower at this concentration, were then relaxed in this cell. A form with less symmetry is taken only if it's lower by about 0.03 eV. In r²SCAN, a dopant whose valence differs from the replaced atom's began with a moment, and unless one is given lost it, or was lower without it. A hybrid's own relaxation, which wasn't run, might trap a carrier that this leaves free.", "site": "O site, beside 3 Sn", "point_group": "mm2", "keeps_the_site's_symmetry": true, "dopant's_move_ang": 0.01, "bonds_ang": ["Sn 2.176", "Sn 2.213", "Sn 2.213"], "the_replaced_atom's_bonds_ang": ["Sn 2.058", "Sn 2.067", "Sn 2.067"], "atoms_near_the_dopant_ang": ["F 0.000 0.000 0.000", "Sn -1.539 -1.539 0.000", "Sn 1.020 1.020 1.678", "Sn 1.020 1.020 -1.678", "O 1.838 1.838 0.000", "O -2.340 -0.495 1.569", "O -0.495 -2.340 -1.569", "O -0.495 -2.340 1.569", "O -2.340 -0.495 -1.569", "O -0.518 2.354 1.590", "O 2.354 -0.518 1.590", "O -0.518 2.354 -1.590", "O 2.355 -0.518 -1.590", "O 0.023 0.023 3.178", "O 0.023 0.023 -3.178", "O -2.918 1.868 0.000", "O 1.868 -2.918 0.000", "Sn 3.308 -1.456 0.000", "Sn -1.456 3.308 0.000", "Sn -1.422 -1.422 3.181", "Sn -1.422 -1.422 -3.181", "O -2.949 -2.949 0.000"]}, "lattice_strain": {"method": "r²SCAN in VASP 6.6.1 (our patched build): the doped cell's stress, less the undoped cell's and corrected for the plane waves' cutoff and the forces left on its atoms, over the host's stiffness. This is the strain that would free the cell, to first order, averaged over the dopant's orientations. It includes the free carriers' own effect. The bands below are at the undoped lattice, and the gap's further change is the undoped host's under this strain, in r²SCAN.", "known_error": "Against measured lattices, for 17 dopants in Si, Ge, diamond, GaAs, GaSb and two oxides, the median error in the strain over the dopants' density was 0.25 Å³, or 9%, with every sign right, which passed our check. In those oxides, Nb's in SrTiO₃ was 1% too large, and Sn's in In₂O₃ 37% too small. It has no layered host.", "mean_linear_strain_percent": 0.475, "by_axis_percent": {"across c": 0.414, "along c": 0.597}, "linear_strain_over_the_dopants'_density_ang3": 2.76, "gap's_further_change_eV": -0.17}, "bands": {"method": "Each method is a self-consistent run in VASP 6.6.1 (our patched build) on the structure above, with a Gaussian smearing of 0.08 eV and no spin–orbit coupling. Our own script unfolds its orbitals by projecting them on the host's Bloch states. A doped cell's band edge is where most of the weight of the host's edge state has gone, so the dopant's own states may lie in the gap beyond it. Where the dopant splits degenerate states, an edge or valley is the mean of those that fold onto one k-point of the cell. Changes are from the same cell with no dopant, and an edge's own shift is against the mean potential at the cores of the host's atoms beyond the dopant's neighbours. A share on an atom is that of the weight within all the atoms' spheres. Carriers count as free where over half of their orbital (or 35%, if that gives a whole number of them) lies on the host's few states nearest the edge, or nearly all on its nearest dozen, and the edge itself holds some. Two filled orbitals that share one such state evenly count as one. The plane waves reach 430 eV, with the PAW files F, O_GW and Sn_d. The undoped host's Fermi surface for that many carriers comes from fine k-meshes of its primitive cell, in the same method, at 0 K, and gives the rigid bands' values. The unfolded band's shift and slope at one pair of k-points then give the values with the dopant, and those with the same carriers in a uniform background in its place. Those points lie away from the array's Bragg planes, on HSE06's surface for the nearest of 0.5, 1, 2 or 3 carriers in the cell. An ordered array also slows an orbital just by mixing in the host's states that it folds nearby, as a random alloy wouldn't. So the slope is divided by that which the same mixture of up to 14 of the nearest would have in the rigid bands. The Fermi level and the edges keep the array's repulsion between those states, except among nearly level ones, whose mean is taken. The optical mass is ne²/ε₀ωp², with ωp unscreened, so a measured plasma edge lies lower by about √ε∞. It has no enhancement by phonons. None of these functionals has the carriers' dynamical screening, which narrows a real doped crystal's gap, and only the hybrid has part of their exchange. The absorption edge is the lowest vertical transition that the carriers don't block, whether or not it's allowed, with no excitons or band tails. The band that holds no carriers is taken to shift as its edge does. The array folds host states near the conduction edge onto each other, and the dopant's self-consistent potential mixes them. The scattering potential is the root-mean-square matrix element between those that first become nearly level, about 1.90 eV from the edge and 0.82 Å⁻¹ apart, times the cell's volume. Where a second band is nearly level at the same wavevector, the mean includes the element with it too, which may be zero by symmetry. In the Born approximation the rate of scattering between them goes as its square. It isn't a mobility, and says nothing of scattering between other states. It's left out where the dopant mixes them strongly with further levels.", "known_error": "The masses missed our check against measured plasma energies: for 10 pairs of host and dopant, HSE06's median error was 32%, and the meta-GGAs' 19 to 34%. In HSE06, Mo in In₂O₃ got no mass, and counts as a miss. P in Ge was within 1%, Sn in In₂O₃ about 10% too light, C in GaAs 45% too heavy, and Nb in SrTiO₃ 65% too light. Two labs' masses for Al in ZnO themselves differ by a factor of 1.8. The rise of the absorption edge, or of the Fermi level over the valence edge, missed our check: for 10 donors in oxides and GaN, HSE06's was always above the measured one, by a median of 0.24 eV, or 82%, and the meta-GGAs' by 0.23 to 0.29 eV. It had the right order in 39 of the 41 pairs of one lab's samples that differ by over 0.05 eV. The gap's narrowing by carriers missed our check: for Si in β-Ga₂O₃ and Zn in GaAs, HSE06 gave only about 12% of that inferred from measurements, and the meta-GGAs about 5%. In our tests on F in ZnO and Al in Si, a cutoff of 620 eV with finer grids moved the meta-GGAs' change of gap, Fermi level and mass by at most 1%. For Al in 54 atoms of Si, a finer k-mesh moved HSE06's by 3%, 1% and under 1%. The array's shape matters. For 147 dopants in two shapes of cell, scaled to one concentration, r²SCAN's change of gap differed by a median of 0.012 eV (28% of it), and for one in ten by over 0.04 eV, or more than its own size. Between two shapes of cell, for 120 donors and acceptors in r²SCAN, the dopant's effect on the Fermi level differed by a median of 0.006 eV (2% of its depth), and for one in ten by over 0.04 eV (9%). Its effect on the mass differed by under 4% of the mass for nine in ten.", "HSE06, a screened hybrid": {"k_mesh": "2×2×2, shifted off Γ", "spin": "It was run without spin.", "outcome": "Each dopant gives 1 free electron to the host's conduction band, or 1.7×10²¹ cm⁻³.", "undoped_gap_eV": 2.827, "gap_change_eV": -0.219, "conduction_edge": {"shift_eV": -0.29, "weight_kept_percent": 99, "on_the_dopant_percent": 0.7}, "valence_edge": {"shift_eV": -0.072, "weight_kept_percent": 95, "on_the_dopant_percent": 0.2}, "free_electrons": {"with_the_dopant": {"fermi_level_above_the_conduction_edge_eV": 1.643, "fermi_level_above_the_valence_edge_eV": 4.252, "absorption_edge's_rise_eV": 1.658, "optical_mass_in_electron_masses": 0.422, "unscreened_plasma_energy_eV": 2.37}, "undoped_in_a_uniform_background": {"gap_change_eV": -0.156, "fermi_level_above_the_conduction_edge_eV": 1.672, "absorption_edge's_rise_eV": 1.749, "optical_mass_in_electron_masses": 0.418, "unscreened_plasma_energy_eV": 2.38}, "undoped_with_rigid_bands": {"fermi_level_above_the_conduction_edge_eV": 1.62, "absorption_edge's_rise_eV": 1.853, "optical_mass_in_electron_masses": 0.43, "optical_mass_by_axis": {"across c": 0.463, "along c": 0.376}, "unscreened_plasma_energy_eV": 2.35, "states_at_the_fermi_level_per_eV_cm3": 2.1e+21}}, "band_at_the_fermi_surface": {"slope_over_the_undoped_band's": 1.02, "with_only_the_seven_nearest_put_down_to_the_array": 1.02, "with_the_array's_own_slowing": 1.01, "weight_kept_percent": 98, "on_the_dopant_percent": 1.0, "mostly_in_its_shell": "p", "on_the_replaced_atom_when_undoped_percent": 1.5}, "scattering_potential_for_electrons_eV_ang3": 36.0}, "r²SCAN, a meta-GGA": {"k_mesh": "5×5×5, through Γ", "spin": "It was run without spin.", "outcome": "Each dopant gives 1 free electron to the host's conduction band, or 1.7×10²¹ cm⁻³.", "undoped_gap_eV": 1.787, "gap_change_eV": -0.077, "conduction_edge": {"shift_eV": -0.148, "weight_kept_percent": 99, "on_the_dopant_percent": 0.7}, "valence_edge": {"shift_eV": -0.071, "weight_kept_percent": 95, "on_the_dopant_percent": 0.2}, "free_electrons": {"with_the_dopant": {"fermi_level_above_the_conduction_edge_eV": 1.56, "fermi_level_above_the_valence_edge_eV": 3.271, "absorption_edge's_rise_eV": 1.719, "optical_mass_in_electron_masses": 0.457, "unscreened_plasma_energy_eV": 2.28}, "undoped_in_a_uniform_background": {"gap_change_eV": -0.012, "fermi_level_above_the_conduction_edge_eV": 1.587, "absorption_edge's_rise_eV": 1.812, "optical_mass_in_electron_masses": 0.453, "unscreened_plasma_energy_eV": 2.29}, "undoped_with_rigid_bands": {"fermi_level_above_the_conduction_edge_eV": 1.58, "absorption_edge's_rise_eV": 1.816, "optical_mass_in_electron_masses": 0.454, "optical_mass_by_axis": {"across c": 0.488, "along c": 0.398}, "unscreened_plasma_energy_eV": 2.29, "states_at_the_fermi_level_per_eV_cm3": 2.3e+21}, "rigid_bands'_change_with_spin_orbit_coupling": {"fermi_level's_depth_eV": -0.001, "optical_mass_percent": 0}}, "band_at_the_fermi_surface": {"slope_over_the_undoped_band's": 0.99, "with_only_the_seven_nearest_put_down_to_the_array": 0.99, "with_the_array's_own_slowing": 0.98, "weight_kept_percent": 98, "on_the_dopant_percent": 1.1, "mostly_in_its_shell": "p", "on_the_replaced_atom_when_undoped_percent": 1.5}, "scattering_potential_for_electrons_eV_ang3": 33.0}, "TASK, a meta-GGA made for band gaps": {"k_mesh": "5×5×5, through Γ", "spin": "It was run without spin.", "outcome": "Each dopant gives 1 free electron to the host's conduction band, or 1.7×10²¹ cm⁻³.", "undoped_gap_eV": 2.658, "gap_change_eV": -0.093, "conduction_edge": {"shift_eV": -0.168, "weight_kept_percent": 99, "on_the_dopant_percent": 0.7}, "valence_edge": {"shift_eV": -0.076, "weight_kept_percent": 95, "on_the_dopant_percent": 0.2}, "free_electrons": {"with_the_dopant": {"fermi_level_above_the_conduction_edge_eV": 1.478, "fermi_level_above_the_valence_edge_eV": 4.043, "absorption_edge's_rise_eV": 1.626, "optical_mass_in_electron_masses": 0.46, "unscreened_plasma_energy_eV": 2.27}, "undoped_in_a_uniform_background": {"gap_change_eV": -0.03, "fermi_level_above_the_conduction_edge_eV": 1.505, "absorption_edge's_rise_eV": 1.716, "optical_mass_in_electron_masses": 0.456, "unscreened_plasma_energy_eV": 2.28}, "undoped_with_rigid_bands": {"fermi_level_above_the_conduction_edge_eV": 1.494, "absorption_edge's_rise_eV": 1.735, "optical_mass_in_electron_masses": 0.458, "optical_mass_by_axis": {"across c": 0.49, "along c": 0.406}, "unscreened_plasma_energy_eV": 2.28, "states_at_the_fermi_level_per_eV_cm3": 2.3e+21}}, "band_at_the_fermi_surface": {"slope_over_the_undoped_band's": 1.0, "with_only_the_seven_nearest_put_down_to_the_array": 0.99, "with_the_array's_own_slowing": 0.98, "weight_kept_percent": 98, "on_the_dopant_percent": 1.0, "mostly_in_its_shell": "s", "on_the_replaced_atom_when_undoped_percent": 1.5}, "scattering_potential_for_electrons_eV_ang3": 34.0}, "LAK, a meta-GGA made for gaps and bonding": {"k_mesh": "5×5×5, through Γ", "spin": "It was run without spin.", "outcome": "Each dopant gives 1 free electron to the host's conduction band, or 1.7×10²¹ cm⁻³.", "undoped_gap_eV": 2.191, "gap_change_eV": -0.084, "conduction_edge": {"shift_eV": -0.153, "weight_kept_percent": 99, "on_the_dopant_percent": 0.7}, "valence_edge": {"shift_eV": -0.069, "weight_kept_percent": 95, "on_the_dopant_percent": 0.2}, "free_electrons": {"with_the_dopant": {"fermi_level_above_the_conduction_edge_eV": 1.515, "fermi_level_above_the_valence_edge_eV": 3.622, "absorption_edge's_rise_eV": 1.668, "optical_mass_in_electron_masses": 0.457, "unscreened_plasma_energy_eV": 2.28}, "undoped_in_a_uniform_background": {"gap_change_eV": -0.004, "fermi_level_above_the_conduction_edge_eV": 1.542, "absorption_edge's_rise_eV": 1.775, "optical_mass_in_electron_masses": 0.453, "unscreened_plasma_energy_eV": 2.29}, "undoped_with_rigid_bands": {"fermi_level_above_the_conduction_edge_eV": 1.537, "absorption_edge's_rise_eV": 1.774, "optical_mass_in_electron_masses": 0.454, "optical_mass_by_axis": {"across c": 0.489, "along c": 0.397}, "unscreened_plasma_energy_eV": 2.29, "states_at_the_fermi_level_per_eV_cm3": 2.3e+21}}, "band_at_the_fermi_surface": {"slope_over_the_undoped_band's": 0.99, "with_only_the_seven_nearest_put_down_to_the_array": 0.99, "with_the_array's_own_slowing": 0.98, "weight_kept_percent": 97, "on_the_dopant_percent": 1.1, "mostly_in_its_shell": "s", "on_the_replaced_atom_when_undoped_percent": 1.4}, "scattering_potential_for_electrons_eV_ang3": 38.0}, "agreement": "The methods agree on the number of free carriers. At the undoped lattice the gap narrows in HSE06, r²SCAN, TASK and LAK. Against the rigid bands', the optical mass changes by no more than 8% in HSE06, r²SCAN, TASK and LAK."}, "run_times": ["PBEsol relaxation of a doped cell in VASP, 6 runs (72 atoms): 407 to 893 s each on 8 vCPUs (AMD EPYC).", "r²SCAN relaxation of a doped cell in VASP, 3 runs (72 atoms): 1,451 to 2,669 s each on 32 vCPUs (AMD EPYC).", "r²SCAN relaxation of a doped cell in VASP (48 atoms): 1,123 s on 16 vCPUs (AMD EPYC).", "r²SCAN bands of the doped cell in VASP (48 atoms): 600 s on 32 vCPUs (AMD EPYC).", "r²SCAN stress of the doped cell in VASP (48 atoms): 811 s on 32 vCPUs (AMD EPYC).", "r²SCAN stress of the undoped cell in VASP (48 atoms): 475 s on 32 vCPUs (AMD EPYC).", "r²SCAN bands of the undoped cell in VASP (48 atoms): 468 s on 32 vCPUs (AMD EPYC).", "r²SCAN bands of the undoped cell with carriers in a uniform background in VASP (48 atoms): 519 s on 32 vCPUs (AMD EPYC).", "TASK bands of the doped cell in VASP (48 atoms): 593 s on 32 vCPUs (AMD EPYC).", "TASK bands of the undoped cell in VASP (48 atoms): 448 s on 32 vCPUs (AMD EPYC).", "TASK bands of the undoped cell with carriers in a uniform background in VASP (48 atoms): 723 s on 32 vCPUs (AMD EPYC).", "LAK bands of the doped cell in VASP (48 atoms): 575 s on 32 vCPUs (AMD EPYC).", "LAK bands of the undoped cell in VASP (48 atoms): 436 s on 32 vCPUs (AMD EPYC).", "LAK bands of the undoped cell with carriers in a uniform background in VASP (48 atoms): 501 s on 32 vCPUs (AMD EPYC).", "HSE06 bands of the doped cell in VASP (48 atoms): 3,016 s on 32 vCPUs (AMD EPYC).", "HSE06 bands of the undoped cell in VASP (48 atoms): 1,456 s on 32 vCPUs (Intel Xeon).", "HSE06 bands of the undoped cell with carriers in a uniform background in VASP (48 atoms): 2,995 s on 32 vCPUs (AMD EPYC)."]}